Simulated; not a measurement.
{"property": "charge levels of a point defect", "host": "In₀.₅Ga₀.₅As, with In and Ga in alternate (001) planes (the real alloy is mostly random)", "formula": "InGaAs2", "space_group": "P-4m2", "defect": "Sn on a site of In", "symbol": "Sn_In", "method": "The defects' values and the gaps are calculated by DFT, and not measured. The main ones are the hybrid HSE06's, with r²SCAN's beside them where those were obtained. The program is the DFT code, a plane-wave PAW code, at 420 eV, with one mean-value k-point in each supercell. In every functional the cell is held at r²SCAN's lattice, and the host's sites and the distances between them are r²SCAN's. At each charge r²SCAN relaxed many starts in the small cell (sites, bonds made or broken, spins and random moves), and the best of those in the main cell. HSE06 then relaxed the best few at the charges that might be stable, with further starts where a carrier might settle on one atom. In the main cell the lowest states' energies add r²SCAN's change from that k-point to a 2×2×2 mesh. Charged cells have Kumagai and Oba's correction (Phys. Rev. B 89, 195205), by our own code, with the static permittivity. Band edges are the perfect crystal's in the same functional, a hybrid's from a coarse mesh plus r²SCAN's change to a fine one, and they aren't shifted to the measured gap. As a check of the size, r²SCAN's lowest structures were relaxed again in the large cell. There is no spin–orbit coupling, dispersion term or vibrational energy. Each run's spin is collinear and fixed. Open shells with no net spin were tried only on dangling bonds in a covalent crystal, or where some moments had turned over by themselves. Holes on separate anions were mostly tried only with parallel spins, so their net spin is undecided.", "known_error": "Against 60 measured levels of pairs, most of them in Si and none a deep one in an oxide, this method's HSE06 missed by 0.09 eV on average and by at most 0.42, so close levels or spins may be in the wrong order, and 14 of the 60 came out metastable or at or beyond a band's edge. Against 18 measured binding energies HSE06 missed by 0.21 eV on average and by at most 0.74, nearly always binding too strongly. Other functionals' values weren't checked against measurements. Levels in wide-gap oxides and nitrides are probably less sure, since they move with the share of exact exchange. The large cell moved about 95% of r²SCAN's levels and bindings by 0.09 eV or less, though it tends to move a layered host's further. Searching 61 defects again, with three times the random moves, found a lower state in HSE06 for 5 of them, by 0.2 to 0.5 eV, and at 7 of 183 stable charges.", "definitions": "Each charge has the lowest sites, shape and spin that were found for it, so a level may join states on unlike sites. Levels are thermodynamic. Stable charges, structures and unlabelled values are HSE06's. A level at or just beyond an edge is of a localised state, and may lie inside the real gap, above all where HSE06's is too narrow. Another functional's values are for the same charges, from its own valence band, and may lie outside its own gap. They're left out where no such state was obtained in it, or its lowest isn't counted. A state isn't counted if a carrier has over 30% of its weight spread on the far half of the atoms, so shallow, hydrogen-like levels are missing, and such a donor or acceptor shows as charged across the gap. Nor is one in which the host breaks down at an extreme charge, by joining its anions with more holes than the parts bring or by further atoms leaving their sites, though most that have a milder charge's shape do count, as do most pairs with v_O at +2. Such states weren't searched in full. A state's energy is its cell's less the perfect cell's, with its electrons exchanged at the valence band's top and no reservoir for its atoms. Its nearest atoms are in Å from its middle. An atom's moment is the spin in its share of the cell, which can be a neighbour's dangling bond's. A small v is a vacancy.", "notes_with_values_in_HSE06_unless_they_name_another_method": [], "band_gap_eV": {"HSE06": 0.63, "r2SCAN": 0.29}, "stable_charges_in_HSE06": [1], "charge_transition_levels": [], "states": [{"method": "HSE06", "charge": 1, "stable_for_fermi_levels_eV": [0.0, 0.63], "net_spin_μB": 0, "structure": "One Sn lies on a 4-fold site of In, with 4 As at 2.62 Å.", "energy_eV": {"HSE06": -426.666}, "of_which_Kumagai_Oba_correction_eV": 0.09, "nearest_atoms": ["Sn 0.00 0.00 0.00", "As 2.08 -0.01 -1.59", "As -2.08 -0.01 -1.59", "As 0.00 -2.08 1.58", "As 0.00 2.08 1.59"]}], "search": {"charges_tried": [-1, 0, 1, 2, 3], "r2SCAN_relaxations_in_the_small_cell": 245, "r2SCAN_relaxations_in_the_main_cell": 11, "HSE06_relaxations": 1}, "host_crystal": {"lattice": "relaxed in r²SCAN", "primitive_cell_Å": ["4.1527 0.0000 0.0000", "0.0000 4.1527 0.0000", "0.0000 0.0000 5.9236"], "atoms_Å": ["In 0.0000 0.0000 0.0000", "Ga 2.0764 2.0764 2.9618", "As 0.0000 2.0764 1.5987", "As 2.0764 0.0000 4.3249"], "static_permittivity_in_r2SCAN_xx_yy_zz": [13.7, 13.7, 13.3], "supercells": {"small": {"atoms": 64, "nearest_image_Å": 11.7}, "main": {"atoms": 216, "nearest_image_Å": 17.6, "matrix": [[3, -3, 0], [3, 3, 0], [0, 0, 3]], "k_point": [0.23, -0.23, -0.25]}, "large": {"atoms": 408, "nearest_image_Å": 24.2}}}, "run_times": ["search of many r²SCAN relaxations, four at a time, in the small cell, 5 runs (64 atoms): 948 to 2,399 s each on 16 vCPUs (AMD EPYC).", "r²SCAN relaxation, in the main cell, 12 runs: 7 to 18 s each on one H100.", "HSE06 band edges, in the primitive cell (4 atoms): 13 s on 32 vCPUs (AMD EPYC).", "r²SCAN band edges, in the primitive cell, 2 runs (4 atoms): 5 to 14 s each on 32 vCPUs (AMD EPYC).", "HSE06 relaxation, in the main cell, 2 runs: 19 to 20 s each on one H100.", "r²SCAN single point, in the main cell on 2×2×2 k-points, 4 runs: 11 to 13 s each on one H100.", "r²SCAN single point, in the main cell: 5 s on one H100.", "r²SCAN relaxation, in the large cell, 2 runs: 15 to 16 s each on one H100."]}